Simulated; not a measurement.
{"property": "how strain changes a point defect's energies", "host": "fluorite-type CoSi2", "formula": "CoSi2", "defect": "Co on a site of Si", "symbol": "Co_Si", "method": "Plane-wave PAW DFT, in a supercell of 96 sites with 6×6×6 k-points, Methfessel–Paxton smearing of 0.2 eV and the defect's own symmetry, at 0 K and without vibrations, dispersion or spin–orbit coupling. It started on that site and was rattled and relaxed, and no other site was searched. PBEsol relaxed the atoms to 0.005 eV/Å without strain, and to 0.01 at each strain of the series. r²SCAN and RPBE each moved the atoms again, without strain. Each method has its own lattice and elastic constants, and its cutoff's middle is 390 eV in PBEsol, 570 eV in r²SCAN and 390 eV in RPBE. Each relaxed cell was searched for lower electronic states of that symmetry. A strained one starts from the unstrained structure and magnetic order, so another form may come lower under strain. Dipoles come from the stress less the perfect supercell's, averaged over the defect's own symmetry.", "known_error": "On about 4×4×4 k-points the main method (PBEsol, or RPBE in Fe, Co and Ni) missed 63 measured volumes of solutes and vacancies in elemental metals by just over 25% of their mean size on average, with every clear sign right, which narrowly fails a mark that was set beforehand. It was worst in iron and for both vacancies that were checked, whose contractions came out about twice the measured ones. No compound was checked. The series' departures from straight lines depend on the k-mesh, and are unsure.", "definitions": "Strain and stress are positive in tension. The conventional cell's a lies along x and its b in the plane of x and y, and tensors are listed as xx, yy, zz, yz, xz and xy. The elastic dipole is minus the formation energy's slope in the strain, with the atoms' chemical potentials fixed. The relaxation volume is that energy's slope in the pressure, where 1 Å³ is 6.24 meV/GPa. It's the crystal's change of volume at a fixed number of sites. An atom's listed neighbours are only its nearest, and may leave out bonds that are over about a tenth longer. Under biaxial strain the crystal is a film on the named plane with a free face, and under uniaxial stress a bar along the named direction with free sides, both by linear elasticity.", "notes": [], "host_crystal": {"space_group": "Fm-3m", "a_b_c_Å": {"PBEsol": [5.312, 5.312, 5.312], "r²SCAN": [5.315, 5.315, 5.315], "RPBE": [5.391, 5.391, 5.391]}, "volume_per_atom_Å3": {"PBEsol": 12.49, "r²SCAN": 12.51, "RPBE": 13.05}, "bulk_modulus_GPa": {"PBEsol": 194, "r²SCAN": 197, "RPBE": 171}, "elastic_constants_in_PBEsol_GPa": {"C11": 263, "C12": 160, "C44": 96}}, "structure_in_PBEsol": {"point_group_within_0.04_Å": "-43m", "in_words": "One Co has 4 Co at 2.28 Å, and lies on a site of Si, which in the perfect crystal has 4 neighbours at a mean 2.30 Å. The largest moments, in μB, are 0.89 on Co.", "nearest_atoms_Å": ["Co 0.00 0.00 0.00", "Co -1.31 -1.31 -1.31", "Co -1.31 1.31 1.31", "Co 1.31 1.31 -1.31", "Co 1.31 -1.31 1.31"]}, "change_in_the_cell's_moment_μB": {"PBEsol": 1.3, "r²SCAN": 2.5, "RPBE": 2.0}, "Bader_charges_and_volumes_in_PBEsol": "Co +0.07 e and 11.8 Å³; the perfect host's Co -1.17 e and 13.5 Å³; the perfect host's Si +0.58 e and 12.0 Å³", "elastic_dipole_eV": {"PBEsol": [-1.0, -1.0, -1.0, 0.0, 0.0, 0.0], "r²SCAN": [0.4, 0.4, 0.4, 0.0, 0.0, 0.0], "RPBE": [0.0, 0.0, 0.0, 0.0, 0.0, 0.0]}, "relaxation_volume_Å3": {"PBEsol": -0.9, "r²SCAN": 0.3, "RPBE": 0.0}, "slopes_of_the_formation_energy": {"meV_per_%_of_biaxial_strain": {"(0 0 1)": {"PBEsol": 8, "r²SCAN": -3, "RPBE": 0}}, "meV_per_%_of_strain_under_uniaxial_stress": {"[1 0 0]": {"PBEsol": 3, "r²SCAN": -1, "RPBE": 0}}}, "agreement_of_the_methods": "Each of the defect's volumes and slopes has 3 methods. Of the 2 that aren't close to zero, they differ on the sign of 2 (the volume of the defect and the biaxial slope for the defect on (0 0 1)), and their range is a median 141% of the largest size.", "series_in_PBEsol": {"hydrostatic_pressure": {"volume_change_%": [-1.5, 0.0, 1.5], "pressure_GPa": [3.02, 0.0, -2.81], "defect": {"change_in_formation_energy_meV": [-16, 0, 15], "mean_distance_from_Co_to_its_4_nearest_Co_Å": [2.264, 2.276, 2.287]}}, "biaxial_strain_on_(0 0 1)": {"strain_%": [-2.0, -1.0, 0.0, 1.0, 2.0], "stress_GPa": [-4.57, -2.27, 0.0, 2.28, 4.63], "volume_change_per_unit_strain": 0.78, "defect": {"change_in_formation_energy_meV": [-21, -9, 0, 7, 12], "mean_distance_from_Co_to_its_4_nearest_Co_Å": [2.265, 2.27, 2.276, 2.282, 2.289]}}, "uniaxial_stress_along_[1 0 0]": {"strain_%": [-1.0, 0.0, 1.0], "stress_GPa": [-1.47, 0.0, 1.36], "volume_change_per_unit_strain": 0.24, "defect": {"change_in_formation_energy_meV": [-3, 0, 2], "mean_distance_from_Co_to_its_4_nearest_Co_Å": [2.274, 2.276, 2.278]}}}, "run_times": ["PBEsol relaxation, in the DFT code (96 atoms): 19 s on 16 vCPUs (AMD EPYC).", "PBEsol relaxation and search for lower states of the perfect supercell, in the DFT code (96 atoms): 55 s on 16 vCPUs (AMD EPYC).", "PBEsol relaxation and search for lower states, in the DFT code (96 atoms): 217 s on 16 vCPUs (AMD EPYC).", "PBEsol relaxations and searches for lower states under strain of the perfect supercell, in the DFT code, 3 runs (96 atoms): 101 to 382 s each on 16 vCPUs (AMD EPYC).", "PBEsol relaxations and searches for lower states under strain, in the DFT code, 3 runs (96 atoms): 147 to 585 s each on 32 vCPUs (AMD EPYC).", "r²SCAN relaxation and search for lower states of the perfect supercell, in the DFT code (96 atoms): 144 s on 16 vCPUs (AMD EPYC).", "r²SCAN relaxation and search for lower states, in the DFT code (96 atoms): 152 s on 32 vCPUs (AMD EPYC).", "RPBE relaxation and search for lower states of the perfect supercell, in the DFT code (96 atoms): 84 s on 16 vCPUs (AMD EPYC).", "RPBE relaxation and search for lower states, in the DFT code (96 atoms): 111 s on 32 vCPUs (AMD EPYC)."]}